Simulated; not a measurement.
{"property": "formation energy and charge levels of a defect in a 2D semiconductor or insulator", "host": "monolayer MoS₂ (2H) under 2% biaxial compression", "formula": "MoS2", "defect": "Ni on a site of Mo", "symbol": "Ni_Mo", "series": ["Atoms on a site of Mo, in monolayer MoS₂ under 2% biaxial compression, with what is put in changing", "Ni_Mo in monolayer MoS₂, with the biaxial strain changing"], "method": "Plane-wave PAW DFT in our DFT code, on a free-standing monolayer that repeats only in its plane, with no symmetry and no vibrations. r²SCAN+rVV10 made 95 rough relaxations in a cell of 48 sites at one k-point, from different sites, remade bonds, random moves and net spins, and from the lowest neutral shapes among 120 relaxations in a learned potential. The search had no starts from the learned potential PET-MAD. In 3,051 other cases its starts gave a neutral form over 0.1 eV (4% of a typical gap) below the other first starts' in 1.0%, and such a form of another defect in 2.4%. That test covered only neutral states. r²SCAN+rVV10 relaxed the lowest few at each charge in the main cell of 108 sites at Γ, and HSE06, which has no dispersion here, relaxed the lowest few of those, and each charge's shape at the next. r²SCAN+rVV10 also tried HSE06's lowest. rev-vdW-DF2 relaxed only r²SCAN+rVV10's lowest, or failing that HSE06's. Each of these three functionals has its own lattice, which is strained and held. Forces were brought under 0.025 eV/Å. The charges from −2 to +2 were tried. The screened hybrid is a single point on HSE06's structure. It is r²SCAN with a share of exact exchange that follows the sheet's calculated screening, from 6% at short range to 100% at long range. Spin–orbit coupling is only in the values that name it, which are single points with any moment along the normal. Each listed charge's lowest state in the main cell was tested by our DFT code's search for lower electronic states. A charged cell is corrected to a lone defect by our own form of the dielectric-slab correction (after Komsa and others, Phys. Rev. X 4, 031044), with r²SCAN+rVV10's static polarisabilities and the far atoms' potentials.", "lab_check_and_known_error": "This kind missed its lab check for levels, sites and ionisation energies, and passed it for the type of doping. The levels were measured by tunnelling in Mo and W dichalcogenides on substrates, while these sheets are free, and are themselves uncertain by 0.1 to 0.35 eV. With spin–orbit shifts added, HSE06's one-electron levels missed 21 measured depths by 0.30 eV on average (14% of the gap, against a mark of 10%), mostly by being shallower, and ordered 87% of clearly different pairs rightly. Its charge transition levels missed 12 by 0.29 eV (15%), the screened hybrid's by 0.27 (14%), and both ordered only 55% rightly. HSE06 had the measured type of doping in 24 of 26 cases, and the site, shape or spin in 10 of 14, some of them measured on thicker crystals, and two hosts' ionisation energies missed by 3% on average. Before doubtful measurements were set aside those were 25 of 29, 10 of 15 and, for three hosts, 6%. No formation energy was checked against a measurement. In r²SCAN+rVV10, and mostly in Mo and W dichalcogenides, a cell about twice as large moved formation energies and levels by 0.02 eV on average (under 1% of the mean energy or gap), though a shallow carrier's can move by 0.2. In that functional VASP repeated 49 formation energies to 0.02 eV on average (0.7% of their mean size), and 99 levels to under 0.01 eV (0.3% of the gap). In 59 cases from across this kind, a search with three times the starts found an HSE06 state that was over 0.1 eV lower (4% of a typical gap) at 10 of 195 charges, by up to 0.85 eV, though at none in a Mo or W dichalcogenide.", "definitions": "A defect counts as named while its guests stay near their sites and no other atom leaves its own by most of a bond. Other defects of the same atoms, such as swaps, weren't searched in full. Charge transition levels are thermodynamic, between the lowest shapes and spins found at each charge, and include the weakly screened energy of charging a sheet in vacuum. Of the band gaps, only the screened hybrid's and G₀W₀'s have that energy too, so a level just beyond another method's edge (a negative depth) can be inside a free sheet's gap. The screened hybrid's depths can be a few tenths of an eV too large, as its gap is mostly wider than G₀W₀'s and lacks spin–orbit coupling. A substrate or a dielectric would narrow the gap, and make donors and acceptors shallower. A carrier spreads over the cell if its mean weight on the outer half of the atoms is over 60% of that on all. A charge that is only such a carrier isn't counted, and a method that doesn't hold a charge has no value for its levels. A defect that is positive at mid-gap acts as a donor, and one that is negative as an acceptor, while a neutral one may still be a deep trap. There two charges are given where a level lies within 0.1 eV, and a neutral defect's spread carrier counts as given up. The screening length is 2π times the in-plane polarisability. One-electron levels are Kohn–Sham eigenvalues above that method's valence band, aligned by the far atoms with no charge correction. They're among the ten bands on either side of the last filled one, less those that spread over the cell. Without spin or spin–orbit coupling each holds two electrons. HSE06's solid reservoirs have r²SCAN+rVV10's cells, which are scaled to its own minimum unless they hold layers, chains or molecules. In a limit that is rich in one of the host's elements, the monolayer sets the other's, and no further compound is considered. A method in which the monolayer is unstable against its elements has no such limits. Heights count from the bent sheet, and nearest atoms are in Å from the defect's middle, with z along the normal. Moments are Hirshfeld's. A small v is a vacancy.", "notes": ["The functionals differ over magnetic metals, and HSE06 suits them least, so formation energies from metallic Ni are less sure, though the levels don't rest on that. In HSE06, r²SCAN+rVV10 and rev-vdW-DF2 that metal has 0.9, 0.7 and 0.6 μB, and a cohesion of 3.4, 4.8 and 4.9 eV an atom.", "Ni_Mo(+2) has another spin within 0.05 eV in HSE06, so its spin is undecided.", "Ni_Mo(+1) is counted, in r²SCAN+rVV10 and the runs that start from it, with a net spin of 1 μB and another shape. There: One Ni lies 0.25 Å along the normal and 0.44 Å sideways from a site of Mo, with 5 S at 2.20 (×2), 2.22, 2.24 and 2.34 Å and 4 Mo at 2.77, 2.81, 3.08 and 3.25 Å. From it, that site's other neighbours are 1 S at 3.21 Å.", "Ni_Mo(+1) has another spin within 0.05 eV in HSE06, so its spin is undecided.", "Ni_Mo(0) is counted, in r²SCAN+rVV10 and the runs that start from it, with a net spin of 0 μB and another shape. There: One Ni lies 0.25 Å along the normal and 0.49 Å sideways from a site of Mo, with 5 S at 2.19 (×2), 2.21 (×2) and 2.34 Å and 4 Mo at 2.74 (×2) and 3.20 (×2) Å. From it, that site's other neighbours are 1 S at 3.22 Å.", "Ni_Mo(0) has another spin within 0.05 eV in HSE06, so its spin is undecided.", "Ni_Mo(-1) is counted, in r²SCAN+rVV10 and the runs that start from it, with a net spin of 1 μB and another shape. There: One Ni lies 0.26 Å along the normal and 0.53 Å sideways from a site of Mo, with 5 S at 2.20 (×4) and 2.33 Å and 4 Mo at 2.71 (×2), 3.19 and 3.26 Å. From it, that site's other neighbours are 1 S at 3.22 Å.", "Ni_Mo(-2) is counted, in r²SCAN+rVV10 and the runs that start from it, with a net spin of 0 μB and another shape. There: One Ni lies 0.27 Å along the normal and 0.54 Å sideways from a site of Mo, with 5 S at 2.19 (×4) and 2.29 Å and 4 Mo at 2.71 (×2) and 3.25 (×2) Å. From it, that site's other neighbours are 1 S at 3.22 Å.", "Ni_Mo(-2) has another spin within 0.05 eV in HSE06, so its spin is undecided.", "In the screened hybrid the charge -2 is stable over less than 0.15 eV, which is within the method's error."], "host_values": {"lattice_constants_Å": {"HSE06": [3.087], "r²SCAN+rVV10": [3.109], "rev-vdW-DF2": [3.107]}, "bonds_in_HSE06_Å": {"Mo–S": [2.37]}, "band_gap_eV": {"HSE06": 2.5, "screened hybrid": 3.01, "r²SCAN+rVV10": 2.03, "rev-vdW-DF2": 1.81, "r²SCAN+rVV10 with spin–orbit coupling": 1.92}, "valence_band_from_the_vacuum_eV": {"HSE06": -6.28, "screened hybrid": -6.58, "r²SCAN+rVV10": -6.1, "rev-vdW-DF2": -6.07, "r²SCAN+rVV10 with spin–orbit coupling": -6.03}, "static_screening_length_in_r²SCAN+rVV10_Å": 41.1, "formation_energy_eV_per_formula_unit": {"HSE06": -2.88, "r²SCAN+rVV10": -2.73, "rev-vdW-DF2": -2.64}}, "formation_energy_when_neutral_eV": {"caution": "Some of these results are doubtful; see the notes after them.", "from fcc Ni and bcc Mo": {"HSE06": 5.19, "r²SCAN+rVV10": 4.81, "rev-vdW-DF2": 4.72}, "on the two limits": "They are lower bounds, since a guest's own compounds with the host's elements may form first, which can raise them by several eV.", "Mo-rich, with Ni from fcc Ni": {"HSE06": 5.19, "r²SCAN+rVV10": 4.81, "rev-vdW-DF2": 4.72}, "S-rich, with Ni from fcc Ni": {"HSE06": 2.31, "r²SCAN+rVV10": 2.07, "rev-vdW-DF2": 2.08}, "notes_on_the_results": {"caution": ["At the charge 0, r²SCAN+rVV10 has another shape or spin than HSE06, and rev-vdW-DF2 starts from that."]}}, "charge_with_the_Fermi_level_at_mid_gap": {"HSE06": "0 or -1", "screened hybrid": "0", "r²SCAN+rVV10": "0", "rev-vdW-DF2": "0"}, "charges_stable_within_the_gap": {"HSE06": [1, 0, -1], "screened hybrid": [1, 0, -1, -2]}, "charge_transition_levels": [{"transition": "(+2/+1)", "caution": "Some of these results are doubtful; see the notes after them.", "from_the_vacuum_eV": {"HSE06": -6.84, "screened hybrid": -6.75, "r²SCAN+rVV10": -6.8, "rev-vdW-DF2": -6.77, "r²SCAN+rVV10 with spin–orbit coupling": -6.79}, "above_the_valence_band_eV": {"HSE06": -0.56, "screened hybrid": -0.18, "r²SCAN+rVV10": -0.69, "rev-vdW-DF2": -0.7, "r²SCAN+rVV10 with spin–orbit coupling": -0.76}, "below_the_conduction_band_eV": {"HSE06": 3.06, "screened hybrid": 3.19, "r²SCAN+rVV10": 2.72, "rev-vdW-DF2": 2.51, "r²SCAN+rVV10 with spin–orbit coupling": 2.69}, "notes_on_the_results": {"caution": ["At the charge +1, r²SCAN+rVV10 has another shape or spin than HSE06, and rev-vdW-DF2 starts from that."]}}, {"transition": "(+1/0)", "from_the_vacuum_eV": {"HSE06": -5.9, "screened hybrid": -5.87, "r²SCAN+rVV10": -5.86, "rev-vdW-DF2": -5.85, "r²SCAN+rVV10 with spin–orbit coupling": -5.86}, "above_the_valence_band_eV": {"HSE06": 0.39, "screened hybrid": 0.71, "r²SCAN+rVV10": 0.24, "rev-vdW-DF2": 0.21, "r²SCAN+rVV10 with spin–orbit coupling": 0.17}, "below_the_conduction_band_eV": {"HSE06": 2.11, "screened hybrid": 2.31, "r²SCAN+rVV10": 1.79, "rev-vdW-DF2": 1.6, "r²SCAN+rVV10 with spin–orbit coupling": 1.75}, "notes_on_the_results": {"caution": ["At the charge +1, r²SCAN+rVV10 has another shape or spin than HSE06, and rev-vdW-DF2 starts from that. At the charge 0, r²SCAN+rVV10 has another shape or spin than HSE06, and rev-vdW-DF2 starts from that."]}}, {"transition": "(0/-1)", "from_the_vacuum_eV": {"HSE06": -4.94, "screened hybrid": -4.91, "r²SCAN+rVV10": -4.76, "rev-vdW-DF2": -4.84, "r²SCAN+rVV10 with spin–orbit coupling": -4.76}, "above_the_valence_band_eV": {"HSE06": 1.35, "screened hybrid": 1.67, "r²SCAN+rVV10": 1.34, "rev-vdW-DF2": 1.22, "r²SCAN+rVV10 with spin–orbit coupling": 1.27}, "below_the_conduction_band_eV": {"HSE06": 1.15, "screened hybrid": 1.35, "r²SCAN+rVV10": 0.69, "rev-vdW-DF2": 0.59, "r²SCAN+rVV10 with spin–orbit coupling": 0.66}, "notes_on_the_results": {"caution": ["At the charge 0, r²SCAN+rVV10 has another shape or spin than HSE06, and rev-vdW-DF2 starts from that. At the charge -1, r²SCAN+rVV10 has another shape or spin than HSE06, and rev-vdW-DF2 starts from that."]}}, {"transition": "(-1/-2)", "from_the_vacuum_eV": {"HSE06": -3.62, "screened hybrid": -3.6, "r²SCAN+rVV10": -3.83, "rev-vdW-DF2": -3.89, "r²SCAN+rVV10 with spin–orbit coupling": -3.83}, "above_the_valence_band_eV": {"HSE06": 2.66, "screened hybrid": 2.98, "r²SCAN+rVV10": 2.27, "rev-vdW-DF2": 2.17, "r²SCAN+rVV10 with spin–orbit coupling": 2.2}, "below_the_conduction_band_eV": {"HSE06": -0.16, "screened hybrid": 0.04, "r²SCAN+rVV10": -0.25, "rev-vdW-DF2": -0.36, "r²SCAN+rVV10 with spin–orbit coupling": -0.28}, "notes_on_the_results": {"caution": ["At the charge -1, r²SCAN+rVV10 has another shape or spin than HSE06, and rev-vdW-DF2 starts from that. At the charge -2, r²SCAN+rVV10 has another shape or spin than HSE06, and rev-vdW-DF2 starts from that."]}}], "agreement_of_the_methods": "HSE06, r²SCAN+rVV10 and rev-vdW-DF2 agree on the sign of the formation energy from the elements, and span 0.47 eV, or 9% of the largest. HSE06, screened hybrid, r²SCAN+rVV10 and rev-vdW-DF2 agree on its charge at mid-gap, though a level lies close to there. From the vacuum, the 4 functionals' (+2/+1) levels span 0.09 eV, or 4% of HSE06's gap. From the vacuum, the 4 functionals' (+1/0) levels span 0.05 eV, or 2% of HSE06's gap. From the vacuum, the 4 functionals' (0/-1) levels span 0.18 eV, or 7% of HSE06's gap. From the vacuum, the 4 functionals' (-1/-2) levels span 0.29 eV, or 12% of HSE06's gap.", "states": [{"charge": 2, "method": "HSE06", "net_spin_μB": 0, "structure": "One Ni lies 0.25 Å along the normal and 0.38 Å sideways from a site of Mo, with 5 S at 2.18 (×2), 2.24 (×2) and 2.36 Å and 4 Mo at 2.80 (×2) and 3.12 (×2) Å. From it, that site's other neighbours are 1 S at 3.19 Å.", "Bader_charges_e": ["Ni +0.49"], "one_electron_levels_in_the_gap_eV": {"HSE06": ["0.81: empty, 57% on Mo, 37% on S, 6% on Ni", "1.01: empty, 58% on Mo, 37% on S, 5% on Ni", "1.17: empty, 44% on Mo, 38% on S, 17% on Ni", "1.70: empty, 58% on S, 34% on Ni, 8% on Mo"], "r²SCAN+rVV10 with spin–orbit coupling": ["0.36 (×2): empty", "0.53 (×2): empty", "0.69 (×2): empty", "0.89 (×2): empty", "1.78 (×2): empty"]}, "charge_correction_eV": 3.07, "nearest_atoms": ["Ni 0.00 0.00 0.26", "S -0.31 1.48 -1.39", "S 1.13 -1.01 -1.39", "S -1.82 -1.05 1.34", "S 1.26 -1.09 1.67", "S -0.31 1.64 1.67", "S -2.09 -1.20 -1.83", "Mo 2.79 -0.18 0.11", "Mo 1.24 2.51 0.11", "Mo -1.86 2.50 0.04", "Mo 1.23 -2.86 0.04", "Mo -3.44 -0.23 -0.17", "Mo -1.92 -2.87 -0.16", "S 2.80 1.62 1.67", "S 2.76 1.59 -1.48"], "next_states_found": [{"higher_by_eV": {"HSE06": 0.0}, "net_spin_μB": 2, "structure": "One Ni lies on a site of Mo, with 6 S at 2.38 Å and 6 Mo at 3.10 Å."}, {"higher_by_eV": {"HSE06": 0.13}, "net_spin_μB": 2, "structure": "One Ni lies 0.13 Å along the normal and 0.32 Å sideways from a site of Mo, with 5 S at 2.20, 2.22 (×2), 2.26 and 2.35 Å and 5 Mo at 2.83, 2.89, 3.02, 3.25 and 3.31 Å. From it, that site's other neighbours are 1 S at 2.83 Å."}]}, {"charge": 1, "method": "HSE06", "net_spin_μB": 3, "structure": "One Ni lies 0.13 Å sideways from a site of Mo, with 6 S at 2.34 (×2) and 2.39 (×4) Å and 6 Mo at 3.01 (×2), 3.07 (×2) and 3.24 (×2) Å.", "largest_moments_μB": ["Ni 1.26", "Mo 0.33", "Mo 0.33", "S 0.20", "S 0.20", "S 0.20", "S 0.20"], "Bader_charges_e": ["Ni +0.64"], "one_electron_levels_in_the_gap_eV": {"HSE06": ["0.18: up, filled, 60% on Mo, 36% on S", "1.07: up, empty, 52% on Mo, 41% on S, 7% on Ni", "1.13: up, empty, 58% on Mo, 35% on S, 7% on Ni", "1.25: down, empty, 50% on Mo, 37% on S, 13% on Ni", "1.42 (×2): down, empty, 51% on Mo, 38% on S, 11% on Ni", "2.14: down, empty, 53% on S, 41% on Ni, 6% on Mo"], "r²SCAN+rVV10 with spin–orbit coupling": ["0.03 (×2): filled", "0.20: filled", "0.63 (×2): empty", "0.84: empty", "0.88: empty", "0.94: empty", "1.09: empty", "1.17: empty", "1.83: empty"]}, "charge_correction_eV": 0.76, "nearest_atoms": ["Ni 0.00 0.00 -0.01", "S 1.50 -1.03 1.54", "S -1.50 -1.03 1.54", "S 0.00 1.74 -1.57", "S 1.51 -1.03 -1.55", "S -1.51 -1.03 -1.55", "S 0.00 1.74 1.57", "Mo -1.53 2.59 0.00", "Mo 1.53 2.59 0.00", "Mo 3.07 -0.16 0.00", "Mo -3.07 -0.16 0.00", "Mo 1.54 -2.85 0.00", "Mo -1.54 -2.85 0.00"], "next_states_found": [{"higher_by_eV": {"HSE06": 0.01}, "net_spin_μB": 1, "structure": "One Ni lies 0.24 Å along the normal and 0.44 Å sideways from a site of Mo, with 5 S at 2.19 (×2), 2.22 (×2) and 2.36 Å and 4 Mo at 2.74, 2.79, 3.05 and 3.24 Å. From it, that site's other neighbours are 1 S at 3.19 Å."}, {"higher_by_eV": {"HSE06": 0.14}, "net_spin_μB": 1, "structure": "One Ni lies 0.17 Å sideways from a site of Mo, with 6 S at 2.33 (×2) and 2.40 (×4) Å and 6 Mo at 2.98 (×2), 3.07 (×2) and 3.28 (×2) Å. Its moments are opposed (a broken-symmetry state), so this isn't a true gap between multiplets."}]}, {"charge": 0, "method": "HSE06", "net_spin_μB": 4, "structure": "One Ni lies 0.12 Å sideways from a site of Mo, with 6 S at 2.36 (×4) and 2.40 (×2) Å and 6 Mo at 2.99 (×2), 3.15 (×2) and 3.19 (×2) Å.", "largest_moments_μB": ["Ni 1.38", "Mo 0.32", "Mo 0.32", "Mo 0.30", "Mo 0.30", "S 0.26", "S 0.26"], "Bader_charges_e": ["Ni +0.68"], "one_electron_levels_in_the_gap_eV": {"HSE06": ["0.09 (×2): up, filled, 80% on S, 13% on Ni, 7% on Mo", "0.41 (×2): up, filled, 56% on Mo, 38% on S, 5% on Ni", "1.32: up, empty, 54% on Mo, 39% on S, 7% on Ni", "1.60: down, empty, 52% on Mo, 37% on S, 11% on Ni", "1.63: down, empty, 51% on Mo, 36% on S, 12% on Ni", "1.76: down, empty, 50% on Mo, 39% on S, 11% on Ni", "2.49: down, empty, 51% on S, 42% on Ni, 8% on Mo"], "r²SCAN+rVV10 with spin–orbit coupling": ["0.24 (×2): filled", "0.43 (×2): filled", "1.00 (×2): empty", "1.14 (×2): empty", "1.42 (×2): empty"]}, "nearest_atoms": ["Ni 0.00 0.00 0.00", "S 1.59 -0.92 1.54", "S 1.59 -0.92 -1.54", "S -1.46 -0.99 1.56", "S 0.13 1.76 -1.56", "S 0.13 1.76 1.56", "S -1.46 -0.99 -1.56", "Mo -1.40 2.64 0.00", "Mo -2.98 -0.11 0.00", "Mo 1.64 -2.74 0.00", "Mo 3.19 -0.05 0.00", "Mo 1.68 2.66 0.00", "Mo -1.47 -2.79 0.00"], "next_states_found": [{"higher_by_eV": {"HSE06": 0.02}, "net_spin_μB": 0, "structure": "One Ni lies 0.23 Å along the normal and 0.48 Å sideways from a site of Mo, with 5 S at 2.18 (×2), 2.21 (×2) and 2.35 Å and 4 Mo at 2.73 (×2) and 3.18 (×2) Å. From it, that site's other neighbours are 1 S at 3.17 Å. Its moments are opposed (a broken-symmetry state), so this isn't a true gap between multiplets."}, {"higher_by_eV": {"HSE06": 0.04}, "net_spin_μB": 2, "structure": "One Ni lies 0.24 Å along the normal and 0.46 Å sideways from a site of Mo, with 5 S at 2.18 (×2), 2.21 (×2) and 2.35 Å and 4 Mo at 2.74 (×2) and 3.18 (×2) Å. From it, that site's other neighbours are 1 S at 3.17 Å."}]}, {"charge": -1, "method": "HSE06", "net_spin_μB": 5, "structure": "One Ni lies on a site of Mo, with 6 S at 2.37 Å and 6 Mo at 3.11 Å.", "largest_moments_μB": ["Ni 1.54", "Mo 0.29", "Mo 0.29", "Mo 0.29", "Mo 0.29", "Mo 0.28", "Mo 0.28"], "Bader_charges_e": ["Ni +0.74"], "one_electron_levels_in_the_gap_eV": {"HSE06": ["0.26 (×2): up, filled, 80% on S, 13% on Ni, 7% on Mo", "0.65 (×3): up, filled, 54% on Mo, 40% on S, 6% on Ni", "1.93 (×3): down, empty, 51% on Mo, 38% on S, 11% on Ni"], "r²SCAN+rVV10 with spin–orbit coupling": ["0.36: filled", "0.47: filled", "0.60: filled", "0.81 (×2): filled", "1.15: empty", "1.32: empty", "1.40: empty", "1.64 (×2): empty"]}, "charge_correction_eV": 0.81, "nearest_atoms": ["Ni 0.00 0.00 0.00", "S 0.00 1.79 1.56", "S 0.00 1.79 -1.56", "S 1.55 -0.89 1.56", "S 1.55 -0.89 -1.56", "S -1.55 -0.89 1.56", "S -1.55 -0.89 -1.56", "Mo 1.57 -2.69 0.00", "Mo 3.11 -0.01 0.00", "Mo 1.55 2.70 0.00", "Mo -1.57 -2.69 0.00", "Mo -1.55 2.70 0.00", "Mo -3.12 -0.01 0.00"], "next_states_found": [{"higher_by_eV": {"HSE06": 0.23}, "net_spin_μB": 1, "structure": "One Ni lies 0.24 Å along the normal and 0.51 Å sideways from a site of Mo, with 5 S at 2.19 (×4) and 2.34 Å and 4 Mo at 2.70, 2.72, 3.15 and 3.25 Å. From it, that site's other neighbours are 1 S at 3.16 Å."}, {"higher_by_eV": {"HSE06": 0.25}, "net_spin_μB": 3, "structure": "One Ni lies 0.07 Å sideways from a site of Mo, with 6 S at 2.35 (×2) and 2.39 (×4) Å and 6 Mo at 3.06 (×2), 3.11 (×2) and 3.19 (×2) Å. Its moments are opposed (a broken-symmetry state), so this isn't a true gap between multiplets."}]}, {"charge": -2, "method": "HSE06", "net_spin_μB": 4, "structure": "One Ni lies 0.15 Å sideways from a site of Mo, with 6 S at 2.33 (×2) and 2.38 (×4) Å and 6 Mo at 3.01 (×2), 3.09 (×2) and 3.28 (×2) Å.", "largest_moments_μB": ["Ni 1.51", "Mo 0.26", "Mo 0.26", "Mo 0.24", "Mo 0.24", "S 0.20", "S 0.20"], "Bader_charges_e": ["Ni +0.76"], "one_electron_levels_in_the_gap_eV": {"HSE06": ["0.49: up, filled, 78% on S, 15% on Ni, 7% on Mo", "0.58: up, filled, 81% on S, 12% on Ni, 6% on Mo", "0.84: up, filled, 54% on Mo, 39% on S, 7% on Ni", "0.99 (×2): up, filled, 54% on Mo, 40% on S, 6% on Ni", "1.19: down, filled, 55% on Mo, 37% on S, 8% on Ni", "2.05: down, empty, 54% on Mo, 35% on S, 11% on Ni", "2.23: down, empty, 43% on Mo, 42% on S, 15% on Ni"], "r²SCAN+rVV10 with spin–orbit coupling": ["0.66 (×2): filled", "0.87 (×2): filled", "1.08 (×2): filled", "1.56 (×2): empty", "1.86 (×2): empty"]}, "charge_correction_eV": 3.22, "nearest_atoms": ["Ni 0.00 0.00 0.00", "S -1.49 -1.05 -1.53", "S 1.49 -1.05 -1.54", "S 1.49 -1.05 1.54", "S -1.49 -1.05 1.54", "S 0.00 1.71 1.58", "S 0.00 1.71 -1.58", "Mo -1.54 2.58 0.00", "Mo 1.54 2.59 0.00", "Mo 3.09 -0.17 0.00", "Mo -3.09 -0.17 0.00", "Mo 1.54 -2.89 0.00", "Mo -1.54 -2.89 0.00"], "next_states_found": [{"higher_by_eV": {"HSE06": 0.04}, "net_spin_μB": 0, "structure": "One Ni lies 0.25 Å along the normal and 0.53 Å sideways from a site of Mo, with 5 S at 2.17 (×4) and 2.29 Å and 4 Mo at 2.70 (×2) and 3.22 (×2) Å. From it, that site's other neighbours are 1 S at 3.16 Å."}, {"higher_by_eV": {"HSE06": 0.1}, "net_spin_μB": 2, "structure": "One Ni lies 0.21 Å along the normal and 0.51 Å sideways from a site of Mo, with 5 S at 2.19 (×4) and 2.45 Å and 4 Mo at 2.72, 2.74, 3.13 and 3.24 Å. From it, that site's other neighbours are 1 S at 3.15 Å."}]}], "lowest_neutral_shapes_of_the_search": [{"method": "r²SCAN+rVV10, roughly, in the small cell", "above_the_lowest_eV": 0.0, "net_spin_μB": 0, "structure": "One Ni lies 0.26 Å along the normal and 0.48 Å sideways from a site of Mo, with 5 S at 2.19 (×2), 2.22 (×2) and 2.32 Å and 4 Mo at 2.75 (×2) and 3.21 (×2) Å. From it, that site's other neighbours are 1 S at 3.21 Å."}, {"method": "r²SCAN+rVV10, roughly, in the small cell", "above_the_lowest_eV": 0.16, "net_spin_μB": 4, "structure": "One Ni lies 0.13 Å sideways from a site of Mo, with 6 S at 2.35 (×4) and 2.42 (×2) Å and 6 Mo at 3.00 (×2), 3.16 (×2) and 3.23 (×2) Å."}, {"method": "r²SCAN+rVV10, roughly, in the small cell", "above_the_lowest_eV": 0.32, "net_spin_μB": 2, "structure": "One Ni lies 0.38 Å sideways from a site of Mo, with 6 S at 2.23 (×4), 2.53 and 2.56 Å and 4 Mo at 2.80, 2.85, 3.12 and 3.27 Å."}], "run_times": ["r²SCAN+rVV10 single point in our DFT code (48 atoms): 12 s on 4 vCPUs (AMD EPYC).", "r²SCAN+rVV10 rough relaxations of the search, up to eight in turn, in our DFT code, 23 runs (48 atoms): 71 to 1,102 s each on 4 vCPUs (AMD EPYC 9755).", "relaxations with a learned potential, and not DFT (48 atoms): 3 s on one shared H100.", "r²SCAN+rVV10 single point in our DFT code, 7 runs (108 atoms): 25 to 130 s each on 16 vCPUs (AMD EPYC, AMD EPYC 9755).", "r²SCAN+rVV10 relaxation in our DFT code, 20 runs (108 atoms): 73 to 302 s each on 16 vCPUs (AMD EPYC 9755).", "HSE06 single point in our DFT code (108 atoms): 11 s on one H200.", "HSE06 relaxation in our DFT code, 25 runs (108 atoms): 11 to 33 s each on one H100.", "HSE06 search for a lower electronic state in our DFT code, 9 runs (108 atoms): 33 to 72 s each on one H100.", "r²SCAN+rVV10 search for a lower electronic state in our DFT code, 6 runs (108 atoms): 369 to 830 s each on 16 vCPUs (AMD EPYC 9755, Intel Xeon Platinum 8488C).", "screened hybrid single point in our DFT code (108 atoms): 22 s on one H200.", "screened hybrid single point with a search for a lower electronic state in our DFT code, 5 runs (108 atoms): 34 to 78 s each on one H100.", "rev-vdW-DF2 single point in our DFT code (108 atoms): 20 s on 16 vCPUs (AMD EPYC).", "rev-vdW-DF2 relaxation with a search for a lower electronic state in our DFT code, 5 runs (108 atoms): 84 to 314 s each on 16 vCPUs (AMD EPYC 9755).", "r²SCAN+rVV10 spin–orbit single point in our DFT code (108 atoms): 13 s on one H200.", "r²SCAN+rVV10 spin–orbit single point with a search for a lower electronic state in our DFT code, 5 runs (108 atoms): 17 to 35 s each on one H100."]}